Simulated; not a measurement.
{"formula": "V2Fe3Ge2", "space_group": "R3m", "property": "phonon spectrum", "method": {"name": "harmonic phonons by finite displacements in r²SCAN", "program": "The DFT code for the forces and phonopy 4.13 for the interpolation, with our own scripts for the force constants and sums", "known_error": "In our tests of r²SCAN on insulators without moments, the highest optical frequency at Γ, without any longitudinal shift, was typically 1.3% from the measured one (91 crystals) and the entropy at 298 K 1.2% (62), with nine in ten within about 6 and 4%, but one soft polar mode was 30% too low."}, "notes": ["The force constants are from frozen waves at 4 distinct wavevectors, on a superlattice that is at least 7 Å across.", "The LO–TO splitting is from Born charges and ε∞ found by perturbation theory with r²SCAN.", "The optical frequencies at Γ are without the shift of the longitudinal modes.", "On a superlattice under 10 Å across the displacements may be off by 5% or more, since it has few of the long waves on which they rest.", "The sums over the modes are given whether or not the crystal survives to each temperature, and leave out anharmonicity and thermal expansion.", "An instability between the calculated wavevectors could be missed, as could a weak one to a uniform strain.", "The Debye temperature is that of a Debye spectrum with the same mean frequency, and can lie far from the usual one, which rests on the sound waves.", "The dispersion's lines are in the reciprocal axes of the conventional cell, and run from Γ up to the wave that doubles the primitive cell. A point with * is interpolated, which is least sure for the lowest branches, and can make a real mode imaginary. At ζ = 0 the longitudinal modes have their shift for that direction. On a superlattice under 10 Å across, a low mode with * can be off by half or more, as one was in our test of HfVGe.", "Wavevectors q are in the reciprocal axes of the conventional cell.", "The remaining notes are on the crystal's structure and ground state.", "r²SCAN puts the magnetic metals Cr, Fe and Co too low in energy beside many of their compounds, so one that has been made can seem unstable, most of all where that element is among its competing phases.", "In an intermetallic compound, boride, carbide or silicide of a transition metal, the gap in r²SCAN can be too wide as well as too narrow."], "values": {"has_imaginary_modes": false, "highest_frequency_cm-1": 398, "optical_frequencies_at_gamma_cm-1": [163, 163, 210, 210, 211, 243, 243, 248, 264, 264, 270, 288, 301, 301, 313, 313, 317, 330], "highest_longitudinal_frequency_at_gamma_cm-1": 398, "frequencies_at_zone_boundary_cm-1": {"q = (0, 0, 3/2)": [87, 87, 108, 108, 156, 181, 226, 228, 228, 242, 242, 264, 264, 269, 303, 303, 311, 311, 316, 343, 393], "q = (1/2, 0, 1/2)": [143, 143, 152, 170, 177, 206, 209, 234, 236, 240, 248, 257, 273, 287, 290, 297, 297, 317, 329, 344, 354], "q = (0, 1/2, 1)": [143, 151, 158, 171, 180, 206, 208, 233, 234, 241, 246, 254, 259, 284, 285, 289, 321, 331, 331, 333, 347]}, "dispersion_cm-1": {"(ζ, 0, 0)": {"ζ = 0": [0, 0, 0, 163, 170, 210, 211, 212, 243, 248, 249, 264, 270, 286, 288, 301, 310, 313, 317, 330, 396], "ζ = 3/8*": [122, 134, 159, 163, 173, 207, 212, 229, 239, 241, 254, 255, 266, 284, 286, 296, 302, 328, 328, 333, 362], "ζ = 3/4*": [109, 115, 147, 152, 182, 197, 211, 221, 242, 249, 252, 256, 256, 261, 288, 289, 309, 320, 322, 341, 388], "ζ = 9/8*": [86, 87, 128, 132, 145, 195, 224, 224, 234, 243, 247, 261, 265, 272, 295, 297, 300, 315, 316, 351, 389], "ζ = 3/2": [143, 151, 158, 171, 180, 206, 208, 233, 234, 241, 246, 254, 259, 284, 285, 289, 321, 331, 331, 333, 347]}, "(ζ, ζ, 0)": {"ζ = 0": [0, 0, 0, 163, 170, 210, 211, 212, 243, 248, 249, 264, 270, 286, 288, 301, 310, 313, 317, 330, 396], "ζ = 1/6*": [95, 119, 153, 162, 182, 185, 219, 228, 233, 252, 253, 263, 267, 277, 290, 294, 306, 314, 326, 335, 373], "ζ = 1/4*": [124, 154, 160, 163, 187, 206, 224, 234, 235, 244, 256, 260, 268, 276, 287, 302, 302, 320, 327, 336, 345], "ζ = 1/3*": [131, 161, 166, 172, 199, 200, 222, 232, 238, 242, 252, 272, 275, 281, 287, 300, 306, 312, 320, 329, 341], "ζ = 1/2": [143, 151, 158, 171, 180, 206, 208, 233, 234, 241, 246, 254, 259, 284, 285, 289, 321, 331, 331, 333, 347]}, "(0, 0, ζ)": {"ζ = 0": [0, 0, 0, 163, 163, 210, 210, 211, 243, 243, 264, 264, 265, 280, 301, 301, 302, 313, 313, 328, 398], "ζ = 3/8*": [24, 24, 47, 157, 157, 211, 214, 214, 243, 243, 258, 264, 264, 281, 301, 301, 301, 313, 313, 332, 397], "ζ = 3/4*": [48, 48, 91, 141, 141, 207, 220, 220, 243, 243, 244, 264, 264, 275, 302, 302, 307, 312, 312, 339, 395], "ζ = 9/8*": [71, 71, 122, 122, 131, 196, 226, 226, 230, 243, 243, 264, 264, 271, 302, 302, 312, 312, 313, 342, 393], "ζ = 3/2": [87, 87, 108, 108, 156, 181, 226, 228, 228, 242, 242, 264, 264, 269, 303, 303, 311, 311, 316, 343, 393]}}, "density_of_states": {"bin_width_cm-1": 20, "percent_of_modes": [0, 0, 0, 1, 1, 2, 5, 6, 8, 3, 7, 10, 13, 10, 11, 8, 8, 4, 2, 1]}, "mean_frequency_cm-1": 245, "mean_frequency_by_element_cm-1": {"V": 251, "Fe": 264, "Ge": 212}, "debye_temperature_of_the_mean_frequency_K": 471, "widest_gap_cm-1": 0, "zero_point_energy_meV_per_atom": 45.6, "vibrational_free_energy_meV_per_atom": {"50 K": 46, "100 K": 44, "200 K": 34, "298 K": 14, "600 K": -87, "1000 K": -280}, "vibrational_entropy_J_per_K_mol_atoms": {"50 K": 0.7, "100 K": 4.7, "200 K": 15.1, "298 K": 23.4, "600 K": 39.8, "1000 K": 52.3}, "isochoric_heat_capacity_J_per_K_mol_atoms": {"50 K": 2.3, "100 K": 10.2, "200 K": 19.2, "298 K": 22.1, "600 K": 24.2, "1000 K": 24.7}, "isochoric_specific_heat_at_298_K_J_per_g_K": 0.373, "mean_on_site_force_constant_N_per_m": {"V": 200, "Fe": 243, "Ge": 213}, "rms_displacement_along_one_axis_at_298_K_Å": {"V": 0.058, "Fe": 0.054, "Ge": 0.059}, "rms_displacement_along_one_axis_at_0_K_Å": {"V": 0.038, "Fe": 0.035, "Ge": 0.035}, "rms_displacement_by_axis_at_298_K_Å": {"V": {"c": 0.059, "perpendicular to c": 0.058}, "Fe": {"c": 0.055, "perpendicular to c": 0.054}, "Ge": {"c": 0.06, "perpendicular to c": 0.058}}}, "structure": {"cell": {"a": 3.95, "c": 19.142}, "sites": [["V", "3a", 0, 0, 0], ["V", "3a", 0, 0, 0.4904], ["Fe", "3a", 0, 0, 0.1226], ["Fe", "3a", 0, 0, 0.6177], ["Fe", "3a", 0, 0, 0.8707], ["Ge", "3a", 0, 0, 0.2522], ["Ge", "3a", 0, 0, 0.7414]], "relaxed_in": "r²SCAN", "starting_structure": "a calculated one from the Open Quantum Materials Database"}, "ground_state": {"method": "r²SCAN", "program": "dft", "energy_above_hull_meV_per_atom": 86, "magnetic_order": "none"}, "notes_on_the_results": {"notes": ["The zone's boundary is listed only where a wave doubles the cell. The softest mode there has 52% of its kinetic energy on Fe, 32% on Ge and 16% on V, and moves the atoms mostly perpendicular to c.", "The spectrum has no gap wider than 6 cm⁻¹."]}, "run_times": {"this_property": ["r²SCAN single point (7 atoms, 784 k-points): 20 s on 4 vCPUs (AMD EPYC).", "r²SCAN single point, 49 runs: from 16 s (7 atoms, 784 k-points) to 47 s (14 atoms, 392 k-points) on 16 vCPUs, summing to 27 min.", "r²SCAN DFPT permittivity and Born charges with their ground state (7 atoms, 256 k-points, further k-points of its own for the field's response): 18 s on 16 vCPUs (AMD EPYC).", "phonopy, phonon spectrum and thermal properties from given force constants (7 atoms): 2 s on 4 vCPUs (AMD EPYC).", "phonopy, phonon density of states from given force constants (7 atoms): 2 s on 4 vCPUs (AMD EPYC).", "phonopy, phonon dispersion from given force constants (7 atoms): 1 s on 4 vCPUs (AMD EPYC).", "Together these used 7.2 vCPU-hours."]}}